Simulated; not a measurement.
{"material": "amorphous SiO₂/largely crystalline HfO₂ with an oxide layer of Sr, at 3.6×10¹⁴ cations/cm²", "family": "thinner and thicker dipole layers between amorphous silica and largely crystalline hafnia", "design": {"dopant": "Sr", "codopant": null, "share": 50, "cations": 4}, "added_cations_1e14_per_cm2": {"Sr": 3.63}, "method": "Learned potentials made this structure. NEP89 quenched the two films, and PET-MAD relaxed them, and then, with every mass set to 25 u, melted the middle of the stack at 5000 K, held it at 3200 K for 4.5 ps, cooled it to 1400 K in 9 ps and then to 100 K, and relaxed it. r²SCAN at 500 eV (PAW, Γ point, dipole correction) then relaxed it for up to 12 steps, towards 0.12 eV/Å. Atoms tagged 0 stayed where the potentials put them, and those tagged 2 moved as one body. The undoped stacks' and crystalline oxides' values were calculated beforehand in the DFT code, with the same PAW files. A threshold shift is the vacuum step of a blank, which is the same stack with a layer of HfO₂, less this stack's. The blank's layer has as many cations as this one. What HSE06 adds to the blank is taken from a blank with eight. No cell was tested for whether bonds still join the silica to the hafnia.", "check_against_measurements": "At this dose the method failed its check. With La, Al and Y, mean shifts from the blank were 0.165 V off, where predicting no shift gives 0.166, though the three came out in the measured order. From the stack with no layer, which wasn't the check's zero, they were 0.05 V off. The measured values were interpolated or scaled from other doses, and the other elements and quantities are unchecked at this one. Measured with Sr alone, in other stacks: the most negative of five caps of unknown dose (Kirsch et al., Applied Physics Letters, 2008), whose shifts were 0.25 to 0.6 V in size (Sivasubramani et al., VLSI Symposium 2007).", "limits": "There is no silicon channel, gate metal or fixed charge, and the layer was put at the interface by hand. The potentials have no explicit long-range electrostatics. PET-MAD's energies favour large dipoles more than r²SCAN's do, so it probably exaggerates differences between layers. The slab's free faces can set its gap. The melt's height is fixed by an assumed volume for each oxide, which the added thickness mostly repeats.", "note": "This is one small glass. Its step scatters from glass to glass by 0.6 to 1.2 V, depending on the layer, so only the mean of many is a prediction. A state's shares are as the DFT code divides it among the atoms, and another division would give other shares.", "zero_of_the_shifts": "The blank only adds HfO₂ to HfO₂, which should shift nothing, yet its vacuum step lies 0.21 ± 0.05 V from that of the stack with no layer, for an unknown cause. So the zero of these shifts is unsure by about that much, and those from the blank were mostly more negative than the measured ones.", "threshold_shift_of_all_cells_V": {"mean": -0.639, "standard_error": 0.076, "cells": 128, "mean_from_the_stack_with_no_layer": -0.425}, "r2SCAN": {"vacuum_step_hafnia_less_silica_eV": -2.655, "slab_gap_eV": 2.834, "highest_filled_state_shares": {"O": 0.95, "Si": 0.03, "Hf": 0.0, "Sr": 0.02}, "lowest_empty_state_shares": {"O": 0.4, "Si": 0.0, "Hf": 0.6, "Sr": 0.0}, "threshold_shift_V": 0.338, "largest_force_left_eV_per_angstrom": 0.116, "dopants": {"Sr": {"effective_coordination_number": 4.7, "oxygen_bond_angstrom": 2.471, "share_of_its_oxygens_on_Si": 0.76, "share_of_its_oxygens_on_Hf": 0.41}}, "Si_O_Si_bridges": 42, "oxygens_on_one_Si": 12, "O_O_bonds": 0}, "structure_from_the_learned_potentials": {"cell_angstrom": [10.5, 10.5, 28.0], "elements": "O O Si O Si O O O O O Si Si O O O O O O O Si O O Si O O O O O Si O O O O Si O Si O Si O O Si O O O Si O O O Si O Si Si Si Si Si O O O O O O O O O Si Si Si Si O Si O Si Hf O O O Hf Hf O O O O O O Hf Hf O O O O O O O O O O O O O O O Hf Hf O O Hf Hf O O Hf Hf O O O Hf O O Hf Hf Hf O Hf O O O O O Hf O O Hf Hf O Hf O O O O Hf Hf O O Hf Hf O O Sr Sr Sr O Sr O", "tags": "00010011011110000011101100110101000001010110010010111111110011111000000011221221212122212111122122222211211112222122112211212112221121111212111211111111", "positions_angstrom": [[3.497, 2.172, 6.311], [4.709, 10.22, 8.638], [0.591, 2.062, 8.673], [7.493, 2.585, 9.445], [2.102, 1.363, 6.321], [1.678, 7.81, 5.213], [0.88, 2.059, 10.268], [3.199, 0.941, 10.363], [9.574, 1.588, 8.329], [8.677, 0.24, 10.435], [6.829, 4.013, 9.862], [10.229, 7.038, 11.968], [5.462, 3.9, 10.726], [1.025, 2.388, 5.655], [9.637, 4.157, 6.404], [4.038, 8.484, 5.865], [7.383, 0.137, 8.28], [5.687, 0.768, 6.471], [4.585, 7.802, 10.945], [4.056, 4.589, 11.216], [10.065, 6.382, 10.463], [10.448, 8.305, 8.946], [4.665, 0.997, 9.645], [1.191, 7.125, 12.579], [1.365, 6.654, 7.593], [8.922, 6.267, 8.024], [8.08, 8.094, 9.828], [2.317, 7.819, 9.853], [2.509, 8.99, 5.971], [9.281, 6.01, 12.808], [2.26, 10.498, 5.446], [1.897, 1.304, 12.593], [4.19, 7.248, 8.242], [8.236, 1.189, 9.148], [9.948, 6.637, 5.678], [6.011, 10.142, 7.612], [7.526, 5.428, 5.984], [3.816, 7.071, 9.798], [5.747, 3.474, 6.386], [6.851, 1.01, 13.291], [4.978, 2.168, 6.925], [7.908, 4.634, 10.936], [8.172, 3.801, 13.703], [4.911, 2.234, 8.568], [9.001, 5.64, 6.532], [3.551, 8.002, 14.883], [5.216, 6.1, 6.346], [1.629, 1.094, 7.869], [2.158, 1.015, 14.187], [0.963, 3.523, 8.033], [2.283, 8.8, 15.407], [9.32, 7.193, 9.279], [6.017, 0.135, 12.277], [2.237, 1.99, 11.156], [8.06, 4.963, 12.544], [3.573, 5.482, 9.95], [9.887, 5.626, 17.325], [2.942, 3.388, 11.369], [6.573, 4.87, 8.438], [2.074, 9.091, 7.524], [7.018, 9.309, 11.907], [5.764, 0.908, 10.806], [9.593, 8.592, 11.871], [3.607, 1.367, 14.778], [8.348, 9.227, 10.997], [6.244, 4.941, 6.831], [4.938, 7.596, 6.873], [1.471, 7.997, 8.519], [6.199, 8.6, 7.146], [1.042, 6.544, 5.994], [1.518, 5.007, 5.711], [0.704, 3.779, 6.43], [9.767, 9.621, 18.579], [5.005, 2.604, 18.296], [6.342, 6.554, 20.972], [9.842, 4.031, 20.782], [6.542, 3.714, 18.72], [8.091, 5.438, 21.264], [8.087, 9.318, 22.718], [8.023, 0.027, 19.181], [6.341, 4.029, 20.78], [8.079, 5.34, 19.182], [2.841, 6.553, 20.974], [7.796, 6.253, 15.503], [4.59, 5.439, 21.264], [1.09, 0.191, 21.25], [8.094, 6.879, 22.784], [6.001, 7.589, 17.754], [9.84, 1.31, 20.964], [2.984, 2.123, 17.252], [8.399, 8.383, 17.855], [8.283, 2.906, 18.231], [2.712, 5.058, 17.029], [4.588, 9.318, 22.722], [4.591, 6.878, 22.787], [1.212, 5.176, 19.176], [6.338, 9.282, 20.768], [4.589, 4.065, 22.733], [9.841, 6.556, 20.962], [4.589, 1.623, 22.779], [9.841, 9.285, 20.766], [6.342, 8.028, 22.354], [4.608, 6.18, 17.216], [4.533, 10.086, 19.06], [2.841, 9.279, 20.768], [7.926, 6.514, 17.392], [9.813, 4.087, 18.692], [0.819, 2.851, 18.202], [6.205, 2.859, 15.636], [1.09, 5.439, 21.263], [9.841, 8.026, 22.349], [1.092, 4.065, 22.735], [1.09, 1.622, 22.781], [1.213, 7.616, 15.832], [2.841, 8.028, 22.355], [2.84, 1.306, 20.962], [4.829, 5.65, 15.308], [4.854, 1.641, 16.363], [9.841, 2.772, 22.362], [6.34, 2.771, 22.36], [0.999, 1.723, 15.102], [1.162, 1.218, 17.053], [8.089, 4.064, 22.736], [6.412, 5.024, 17.226], [2.839, 4.029, 20.779], [0.78, 8.15, 18.637], [3.167, 7.456, 17.948], [4.589, 0.19, 21.248], [1.086, 6.878, 22.784], [6.34, 1.306, 20.966], [6.604, 4.763, 14.925], [2.901, 3.717, 18.54], [8.09, 1.623, 22.782], [2.718, 9.232, 18.684], [1.186, 0.145, 19.05], [4.507, 5.088, 19.037], [9.902, 0.277, 16.991], [1.089, 9.317, 22.721], [1.231, 6.549, 17.559], [8.09, 0.192, 21.249], [6.044, 0.11, 16.828], [2.387, 9.875, 16.729], [6.413, 9.501, 18.398], [2.84, 2.772, 22.358], [4.66, 9.973, 12.78], [4.036, 5.398, 12.569], [5.405, 7.613, 13.15], [8.346, 1.621, 14.807], [2.606, 9.147, 11.916], [6.673, 5.618, 13.069], [2.444, 5.766, 14.177], [1.801, 9.888, 14.258]]}, "structure_after_r2SCAN": {"cell_angstrom": [10.5, 10.5, 28.0], "elements": "O O Si O Si O O O O O Si Si O O O O O O O Si O O Si O O O O O Si O O O O Si O Si O Si O O Si O O O Si O O O Si O Si Si Si Si Si O O O O O O O O O Si Si Si Si O Si O Si Hf O O O Hf Hf O O O O O O Hf Hf O O O O O O O O O O O O O O O Hf Hf O O Hf Hf O O Hf Hf O O O Hf O O Hf Hf Hf O Hf O O O O O Hf O O Hf Hf O Hf O O O O Hf Hf O O Hf Hf O O Sr Sr Sr O Sr O", "tags": "00010011011110000011101100110101000001010110010010111111110011111000000011221221212122212111122122222211211112222122112211212112221121111212111211111111", "positions_angstrom": [[3.497, 2.172, 6.311], [4.709, 10.22, 8.638], [0.591, 2.062, 8.673], [7.5, 2.588, 9.46], [2.102, 1.363, 6.321], [1.678, 7.81, 5.213], [0.841, 2.08, 10.264], [3.17, 0.962, 10.314], [9.574, 1.588, 8.329], [8.668, 0.241, 10.437], [6.842, 4.018, 9.861], [10.188, 7.065, 11.975], [5.473, 3.894, 10.723], [1.025, 2.388, 5.655], [9.637, 4.157, 6.404], [4.038, 8.484, 5.865], [7.383, 0.137, 8.28], [5.687, 0.768, 6.471], [4.531, 7.863, 10.968], [4.078, 4.584, 11.206], [10.012, 6.409, 10.479], [10.448, 8.305, 8.946], [4.649, 1.007, 9.622], [1.17, 7.21, 12.55], [1.365, 6.654, 7.593], [8.922, 6.267, 8.024], [8.052, 8.116, 9.822], [2.303, 7.798, 9.851], [2.509, 8.99, 5.971], [9.335, 5.968, 12.845], [2.26, 10.498, 5.446], [1.866, 1.366, 12.519], [4.19, 7.248, 8.242], [8.236, 1.189, 9.148], [9.948, 6.637, 5.678], [6.011, 10.142, 7.612], [7.526, 5.428, 5.984], [3.819, 7.099, 9.801], [5.747, 3.474, 6.386], [6.746, 1.096, 13.3], [4.978, 2.168, 6.925], [7.899, 4.64, 10.966], [7.905, 4.009, 13.809], [4.911, 2.234, 8.568], [9.001, 5.64, 6.532], [3.716, 8.424, 15.57], [5.216, 6.1, 6.346], [1.629, 1.094, 7.869], [2.119, 1.17, 14.112], [0.963, 3.523, 8.033], [2.273, 9.126, 15.51], [9.297, 7.214, 9.27], [5.951, 0.22, 12.265], [2.223, 2.033, 11.091], [7.992, 5.071, 12.552], [3.615, 5.514, 9.972], [9.53, 6.127, 17.199], [2.927, 3.42, 11.29], [6.573, 4.87, 8.438], [2.074, 9.091, 7.524], [6.95, 9.388, 11.899], [5.732, 0.962, 10.793], [9.497, 8.585, 11.91], [3.508, 1.689, 14.713], [8.289, 9.245, 11.001], [6.244, 4.941, 6.831], [4.938, 7.596, 6.873], [1.471, 7.997, 8.519], [6.199, 8.6, 7.146], [1.042, 6.544, 5.994], [1.518, 5.007, 5.711], [0.704, 3.779, 6.43], [9.417, 10.127, 18.446], [4.617, 3.1, 18.301], [5.992, 7.061, 20.853], [9.492, 4.538, 20.664], [6.125, 4.312, 18.576], [7.742, 5.946, 21.146], [7.737, 9.825, 22.599], [7.688, 0.522, 19.08], [5.992, 4.536, 20.662], [7.705, 5.878, 19.057], [2.491, 7.06, 20.855], [7.396, 6.773, 15.35], [4.241, 5.946, 21.145], [0.74, 0.698, 21.131], [7.744, 7.386, 22.666], [5.693, 8.07, 17.703], [9.49, 1.817, 20.845], [2.643, 2.678, 17.104], [8.055, 8.915, 17.677], [7.874, 3.461, 18.101], [2.42, 5.56, 16.865], [4.239, 9.826, 22.603], [4.241, 7.385, 22.668], [0.873, 5.656, 19.053], [5.988, 9.789, 20.65], [4.239, 4.572, 22.614], [9.491, 7.063, 20.844], [4.239, 2.13, 22.66], [9.492, 9.792, 20.648], [5.992, 8.535, 22.236], [4.243, 6.838, 16.907], [4.186, 10.588, 18.928], [2.491, 9.786, 20.649], [7.571, 7.034, 17.239], [9.438, 4.578, 18.549], [0.405, 3.364, 17.965], [5.851, 3.296, 15.661], [0.74, 5.946, 21.144], [9.492, 8.534, 22.23], [0.742, 4.572, 22.616], [0.74, 2.129, 22.662], [1.164, 7.95, 15.684], [2.491, 8.535, 22.236], [2.49, 1.813, 20.844], [4.524, 6.034, 15.065], [4.544, 2.078, 16.393], [9.491, 3.279, 22.243], [5.991, 3.279, 22.242], [0.894, 1.843, 14.948], [0.874, 1.678, 16.956], [7.74, 4.572, 22.618], [6.026, 5.572, 17.042], [2.489, 4.536, 20.66], [0.393, 8.647, 18.446], [2.787, 7.857, 18.042], [4.239, 0.697, 21.13], [0.736, 7.385, 22.666], [5.99, 1.813, 20.847], [6.313, 5.14, 14.813], [2.622, 4.275, 18.413], [7.74, 2.13, 22.664], [2.375, 9.67, 18.619], [0.848, 0.641, 18.934], [4.19, 5.607, 18.919], [9.569, 0.802, 16.877], [0.74, 9.825, 22.602], [0.896, 7.005, 17.448], [7.741, 0.7, 21.13], [5.828, 0.604, 16.77], [2.112, 10.33, 16.686], [6.091, 9.962, 18.33], [2.491, 3.279, 22.24], [4.568, 10.076, 12.748], [4.028, 5.308, 12.61], [5.335, 7.815, 13.177], [7.896, 1.851, 15.049], [2.519, 9.281, 11.776], [6.653, 5.9, 12.925], [2.238, 5.65, 14.025], [1.994, 10.013, 14.175]]}, "run_times": ["melt and quench of 2 cells with the learned potential PET-MAD, 64 runs (152 atoms): 2,214 to 6,472 s each on 4 vCPUs (AMD EPYC, Intel Xeon).", "r²SCAN relaxation, 128 runs (152 atoms): 79 to 532 s each on 16 vCPUs (AMD EPYC, Intel Xeon).", "HSE06 single point, 4 runs (152 atoms): 392 to 471 s each on 16 vCPUs (AMD EPYC)."]}